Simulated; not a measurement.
{"formula": "VMnRuGa", "space_group": "P4mm", "property": "optical response and colour of a metal", "method": {"name": "r²SCAN", "program": "dft", "known_error": "In our tests on 21 metals, its reflectance near 633 nm missed the measured one by 4 percentage points in the median, but by 19 to 28 in copper, TiN and AuAl₂, and in an earlier test by 38 in VN."}, "notes": ["The spectrum is that of independent particles, without local fields or spin–orbit coupling. The free electrons' damping isn't calculated, but taken as 0.1 eV. The transitions between bands are smeared by 0.1 eV, and their lifetimes, which would smooth peaks and dips, are left out.", "A reflectance is a flat surface's at normal incidence, and the colour is that of its mirror reflection in daylight. They and ε are means over polarisations. The film is free-standing and has that mean ε, and the sunlight is AM1.5G. The sphere is far smaller than the wavelength, and a value for a range is a mean over photon energy. The dip is the lowest clear local minimum from 390 to 750 nm, and its place is only rough.", "These are the figures of the magnetic order that is given, and can change much with that order. The plasma energy and colour can be far off if the moments are false.", "The lowest plasmon is taken as the first energy at which ε₁ rises through zero with an ε₂ under 2, or under 5 if that zero is sharp. The strongest peak of energy loss can lie far higher. Over 8 eV ε₁ often grazes zero, so the plasmon can be many eV wide, and another zero could have counted. Its energy hasn't been tested against measurement.", "The remaining notes are on the crystal's structure and ground state.", "r²SCAN can give a metal moments that are too large, or that the real one lacks, and can choose the wrong order."], "structure": {"cell": {"a": 3.103, "c": 5.657}, "sites": [["V", "1a", 0, 0, 0], ["Mn", "1b", 0.5, 0.5, 0.2423], ["Ru", "1b", 0.5, 0.5, 0.7432], ["Ga", "1a", 0, 0, 0.4968]], "relaxed_in": "r²SCAN", "starting_structure": "a calculated one from the Alexandria database"}, "values": {"unscreened_plasma_energy_of_free_electrons_eV": 3.38, "least_unscreened_plasma_energy_over_polarisations_eV": 1.15, "polarisation_of_plasmon_and_onset": "across c", "lowest_plasmon_eV": 19.11, "interband_onset_eV": null, "reflectance_percent": {"450 nm": 53, "550 nm": 55, "633 nm": 56, "650 nm": 55}, "permittivity_at_633_nm": {"ε1": 15, "ε2": 31}, "dip_in_reflectance": {"wavelength_nm": 480, "reflectance_percent": 52}, "interband_ε2": {"0.5 eV": 26, "0.75 eV": 29, "1 eV": 17, "1.25 eV": 14, "1.5 eV": 28, "2 eV": 31, "3 eV": 25, "5 eV": 9.8}, "colour_CIELAB": {"L*": 79, "a*": 1, "b*": 2, "C*": 3}, "sunlight_absorbed_by_an_opaque_piece_percent": 45, "daylight_through_a_10_nm_film_percent": 16, "width_of_hyperbolic_range_eV": 0.06, "absorption_of_a_small_sphere_in_water_um2_per_um3": {"400 to 700 nm": 8.8, "700 to 1350 nm": 3.5}, "mean_interband_ε2_from_800_to_2500_nm": 22}, "ground_state": {"method": "r²SCAN", "program": "dft", "energy_above_hull_meV_per_atom": 95, "magnetic_order": "ferrimagnetic"}, "notes_on_the_results": {"notes": ["The free electrons' plasma energy is 3.38 eV (4.1 across c and 1.1 along c). The plasmon is given for light polarised across c, where the crystal conducts best. That polarisation's ε₁ first rises through zero at 1.00 eV, but with an ε₂ of 21 that is too damped to count as a plasmon. The lowest zero that is sharp, or has little loss, is the plasmon at 19.11 eV.", "Up to 8 eV, the mean ε₂ of the transitions between bands has a local peak of 31 at 2.0 eV. For light polarised across c, the ε₂ of the transitions between bands is already over 1 at 0.3 eV, the lowest energy that is looked at, so no onset is given. A clear window, in which it stays under 1 just above the plasmon, is looked for only where the plasmon lies under 5 eV.", "The absorption of a small sphere of it in water has no strong, clear peak between 0.5 and 5 eV, but rises to 54 μm² per μm³ by 5 eV. The sphere's plasmon needs ε₁ near −3.5 and a small ε₂.", "From 0.3 eV, the lowest energy that is looked at, to 0.36 eV the crystal is hyperbolic: ε₁ is negative for one polarisation and positive for another, and in both larger in size than ε₂. The loss matters least at 0.30 eV, where ε is −113 + 93i across c and 24 + 14i along c. Its upper end is set by the negative ε₁, and just beyond it ε is −68 + 68i across c."]}, "run_times": {"this_property": ["r²SCAN single point with independent-particle optics (4 atoms, 3,888 k-points, 63 bands, k·p interpolation between the k-points, spin-polarised): 2.3 min on 4 vCPUs (AMD EPYC)."]}}